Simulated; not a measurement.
{"step": "CH2CHNCH2* → CH2CHNCH* + H*", "face": "NiAl(100)", "about": "Part of a network of reactions for the thermal atomic layer deposition of NiAl on itself. The slab was cut from the crystal at rev-vdW-DF2's lattice (a = 2.881 Å), and is 8.6 Å thick, with its lowest 57% of atoms held and Al outermost. In rev-vdW-DF2 its surface energy is 26% above that of the lowest face that was tried, (110), at chemical potentials midway between those of the film's equilibria with its two neighbouring solids. In rev-vdW-DF2's tests of this slab with Cl, CO and an adatom, a finer k-mesh than the energies' moved an energy of adsorption by up to 0.02 eV (1.4%), a wider cell (where the site was the same) by 0.007 eV (0.4%), and more held layers by 0.03 eV (1.9%), where the percentages are of those energies' mean size.", "method": "Plane-wave PAW DFT in our DFT code. rev-vdW-DF2 made the structures and vibrations, from starts that learned potentials proposed, and r²SCAN+rVV10, optB88-vdW and RPBE are single points on those structures. optB88-vdW is close kin to rev-vdW-DF2, so their agreement shows little, and RPBE has no dispersion, so it binds large fragments too weakly. A star marks what is adsorbed. Each fragment is alone in its cell on a clean face, where a film that grows is crowded and rough. Energies are electronic, with no zero-point energy unless they say so. The slab is Al48Ni36, with its lowest 48 atoms held, in a cell of 1.00 nm² by 25 Å, with a dipole correction. Its k-mesh is 2×2 shifted for structures and 3×3 shifted for energies, which are extrapolated from a Gaussian smearing of 0.2 eV. Each energy had a search for lower electronic states. rev-vdW-DF2's also tested for a magnet, and the other methods have spin only where it found one. Wavenumbers are with the slab held still, so by the reduced mass the stretch of a bond to one of its atoms is too low, by up to about half where that atom is much the lighter. Reactants and products are each at their lowest found, and apart, from runs that aren't among those timed here. Free molecules and solids were relaxed in rev-vdW-DF2 too, in cells and meshes of their own, and each method has one cutoff for them and the slab. Atoms count as bonded within 1.22 times the sum of their covalent radii plus 0.1 Å, and hollows of different stacking aren't told apart.", "search": "The learned potential PET-MAD began 18 scans and 40 guesses with the bonds half made, and refined the lowest, which it also tried at 24 other places. Another learned potential climbed from 32 copies of the lowest tops. DFT tried 2 of the lowest paths, and a lower one may exist. Moves between sites and conformers are taken to be faster than the step. One calculator jumped between all these structures, which is the likely cause of any warning on its trajectory's energy.", "known_errors": ["Against 15 barriers of small molecules on Ru, Rh, Ir and NiAl, derived from measurements (three are those of functionals that match molecular beams, one of them RPBE), the mean absolute error was 0.41 eV (46% of the mean size) in rev-vdW-DF2, 0.50 (55%) in r²SCAN+rVV10, 0.35 (39%) in optB88-vdW and 0.16 (18%) in RPBE. On average rev-vdW-DF2 put the 7 from the gas 0.56 eV (77%) too low, the 5 splittings on the surface 0.29 eV (31%) too low and the 3 recombinations 0.28 eV (22%) too high. In rev-vdW-DF2, 29 differences between them of over 0.2 eV (0.87 on average) were 58% off, and 86% had the right sign. So rev-vdW-DF2 missed our pass mark (0.2 eV and 25%, with differences under 50% off and 85% right in sign). RPBE met it. Trends between faces are barely tested. No measured case had a halogen, a precursor or a large ligand, or was on Mo or a silicide.", "A random 162 steps were searched again on PET-MAD alone, about three times as hard and from another seed. In rev-vdW-DF2 its top was over 0.1 eV lower (about 14% of a typical barrier) in 24, and that much higher in 11. Only 10 of the lower ones were converged saddles that lead to the products, and those were at most 0.5 eV lower.", "As a test of the program alone, VASP made r²SCAN+rVV10 single points on the same structures for 1099 steps of smaller fragments without spin. Its barriers differed from our DFT code's by a mean 0.004 eV (0.6% of their mean size), and by at most 0.03."], "outcome": "The top is a saddle that was converged on DFT's forces, with a negative curvature along its mode. DFT relaxations from its two sides gave the structures before and after it. Those could stop at 0.05 eV/Å, so either may be a shelf and no true minimum.", "top_above_the_reactants_eV": {"rev-vdW-DF2": 1.01, "r²SCAN+rVV10": 1.1, "optB88-vdW": 0.99, "RPBE": 1.13, "range": "0.14 eV, 13% of their mean size (0.11 eV without RPBE)"}, "top_above_the_free_molecule_eV": {"rev-vdW-DF2": -2.39, "r²SCAN+rVV10": -2.57, "optB88-vdW": -2.46, "RPBE": -1.27, "range": "1.30 eV, 60% of their mean size (0.18 eV without RPBE)", "signs": "agree"}, "reaction_energy_eV": {"rev-vdW-DF2": 0.37, "r²SCAN+rVV10": 0.39, "optB88-vdW": 0.32, "RPBE": 0.46, "range": "0.14 eV, 36% of their mean size (0.07 eV without RPBE)", "signs": "agree"}, "rates": {"about": "By transition-state theory, at kT/h over the highest in free energy of the top and the two sides, with no tunnelling, diffusion or count of equivalent paths. Where two fragments meet, a constant is per site, and is to be multiplied by both coverages. The adsorbate's atoms vibrate harmonically on a rigid slab, with imaginary modes and those under 50 cm⁻¹ raised to that, which understates the entropy of what is loosely bound.", "°C": [200, 300, 400], "forward": {"rev-vdW-DF2_zero_point_change_to_the_top_eV": -0.21, "rev-vdW-DF2_prefactor_over_the_top_at_300_°C_per_s": "5.7e+12", "log10_rate_constant_per_s": {"rev-vdW-DF2": [4.2, 5.7, 6.9], "r²SCAN+rVV10": [3.2, 4.9, 6.2], "optB88-vdW": [4.4, 5.9, 7.0], "RPBE": [2.9, 4.7, 5.9], "range": [1.5, 1.2, 1.1], "range_without_RPBE": [1.2, 1.0, 0.8]}}, "backward": {"rev-vdW-DF2_zero_point_change_to_the_top_eV": -0.06, "rev-vdW-DF2_prefactor_over_the_top_at_300_°C_per_s": "4.9e+12", "log10_rate_constant_per_s": {"rev-vdW-DF2": [6.4, 7.5, 8.3], "r²SCAN+rVV10": [5.7, 7.0, 7.8], "optB88-vdW": [6.1, 7.3, 8.1], "RPBE": [6.1, 7.2, 8.1], "range": [0.7, 0.5, 0.5], "range_without_RPBE": [0.7, 0.5, 0.5]}}, "from_the_gas": {"about": "Of an ideal gas that is trapped at every collision, and then either leaves or takes this step, on 15 sites a nm².", "collisions_per_site_and_s_at_10_Pa": [11000.0, 9900.0, 9100.0], "log10_chance_per_collision": {"rev-vdW-DF2": [0.0, 0.0, 0.0], "r²SCAN+rVV10": [0.0, 0.0, 0.0], "optB88-vdW": [0.0, 0.0, 0.0], "RPBE": [0.0, 0.0, 0.0], "range": [0.0, 0.0, 0.0], "range_without_RPBE": [0.0, 0.0, 0.0]}}}, "in_rev-vdW-DF2": {"apart": {"CH2CHNCH2*": "C to 1 Al (×2); N to 1 Al", "CH2CHNCH*": "C to 2 Al; N to 1 Al; C to 1 Al (×2)", "H*": "H to 1 Al"}, "along_the_path": {"before": {"eV_against_the_top_on_the_structures_mesh": -0.54, "parting_C7–H8_Å": 1.1, "bonded": "C to 1 Al (×3); N to 1 Al"}, "top": {"eV_against_the_top_on_the_structures_mesh": 0.0, "parting_C7–H8_Å": 1.62, "bonded": "C to 1 Al (×3); N to 1 Al; H to 1 Al"}, "after": {"eV_against_the_top_on_the_structures_mesh": -0.26, "parting_C7–H8_Å": 2.67, "bonded": "C to 1 Al (×3); N to 1 Al; H to 1 Al"}}, "at_the_top": {"bonds_to_the_slab_Å": {"C1–Al(s)": [2.1], "C4–Al(s)": [2.08], "N6–Al(s)": [1.91], "C7–Al(s)": [2.08], "H8–Al(s)": [1.71]}, "own_bonds_Å": {"C1–H2": 1.1, "C1–H3": 1.11, "C1–C4": 1.55, "C4–H5": 1.1, "C4–N6": 1.47, "N6–C7": 1.36, "C7–H9": 1.1}, "bader_charge_e": -2.81, "bader_charges_e": {"C1": -0.62, "H2": 0.0, "H3": -0.02, "C4": -0.22, "H5": 0.01, "N6": -1.37, "C7": -0.12, "H8": -0.51, "H9": 0.04}, "work_function_eV": {"clean": 4.22, "with_it": 4.09}, "largest_move_of_a_slab_atom_Å": 0.28, "wavenumbers_cm-1": "723i 145 206 226 355 391 402 465 487 545 588 766 784 819 940 986 1046 1112 1188 1230 1288 1359 1496 2881 2941 2943 2960", "structure_Å": "C1 0.00 0.00 2.01; H2 -0.62 -0.50 2.78; H3 0.19 1.02 2.40; C4 1.31 -0.81 1.87; H5 1.47 -1.52 2.70; N6 2.57 -0.15 1.54; C7 3.75 -0.77 1.81; H8 3.45 -2.32 1.46; H9 3.88 -1.17 2.84; Al(s) -1.10 0.05 0.22; Al(s) 1.17 -1.64 -0.02; Al(s) 2.64 0.84 -0.09; Al(s) 5.05 -0.70 0.19; Al(s) 3.51 -3.14 -0.03"}}, "notes": ["No barrier was sought between the gas and its adsorbed state."], "run_times": ["a search for a fragment's poses with the learned potential PET-MAD (93 atoms): 392 s on 16 vCPUs (Intel Xeon).", "a search for a step's saddles with the learned potential PET-MAD (93 atoms): 571 s on 16 vCPUs (AMD EPYC).", "rev-vdW-DF2 search for a saddle and its ends in our DFT code, with the learned potential PET-MAD choosing the steps (93 atoms): 513 s on 16 vCPUs (AMD EPYC).", "rev-vdW-DF2 relaxation of a slab in our DFT code (84 atoms): 53 s on 16 vCPUs (Intel Xeon).", "rev-vdW-DF2 single point on a slab in our DFT code, with a search for lower electronic states, 3 runs (84 to 93 atoms): 25 to 516 s each on 16 vCPUs (AMD EPYC, Intel Xeon).", "r²SCAN+rVV10 single point on a slab in our DFT code, with a search for lower electronic states, 2 runs (84 to 93 atoms): 214 to 489 s each on 16 vCPUs (Intel Xeon).", "optB88-vdW single point on a slab in our DFT code, with a search for lower electronic states, 2 runs (84 to 93 atoms): 37 to 122 s each on 16 vCPUs (AMD EPYC, Intel Xeon).", "RPBE single point on a slab in our DFT code, with a search for lower electronic states, 2 runs (84 to 93 atoms): 58 to 100 s each on 16 vCPUs (Intel Xeon).", "searches for saddles and their ends with a learned potential, and not DFT (93 atoms): 22 s on one shared H100.", "rev-vdW-DF2 force constants of an adsorbate by finite differences in our DFT code, 2 runs (93 atoms): 398 to 577 s each on 16 vCPUs (AMD EPYC, Intel Xeon)."]}